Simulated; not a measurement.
{"formula": "C2H8N6O2", "space_group": "Pna2_1", "property": "spin–orbit splittings at the band edges", "method": {"name": "r²SCAN with spin–orbit coupling", "program": "dft", "known_error": "In our tests on 11 semiconductors with no atom heavier than tellurium, r²SCAN's split-off energies were typically 5% under the measured ones (in Carrier and Wei, arXiv:cond-mat/0403409), while its gaps are usually too narrow, and its spin splittings have had only one test against measurement (Sakano et al., arXiv:1205.3005)."}, "notes": ["The bands, and so the gap, were made self-consistent with spin–orbit coupling, with no atom moved.", "Coordinates of k are in the reciprocal axes of the conventional cell.", "The remaining notes are on the crystal's structure and ground state.", "In a crystal of molecules, the gap in r²SCAN+rVV10 was typically 35 to 45% narrower than by G₀W₀ in our tests."], "values": {"r²SCAN_gap_without_the_coupling_eV": 5.63, "r²SCAN_gap_with_the_coupling_eV": 5.63, "valence_top_at": "zone-boundary point k = (0.5, 0.5, 0)", "conduction_bottom_at": "near k = (0.25, 0, 0)", "valence_spin_splitting_meV": 0, "conduction_spin_splitting_meV": 0}, "structure": {"cell": {"a": 9.244, "b": 4.517, "c": 14.101}, "sites": [["C", "4a", 0.0081, 0.0699, 0], ["C", "4a", 0.213, 0.5591, 0.3475], ["H", "4a", 0.0115, 0.6542, 0.6699], ["H", "4a", 0.0152, 0.743, 0.8983], ["H", "4a", 0.059, 0.4392, 0.5844], ["H", "4a", 0.0972, 0.2688, 0.8083], ["H", "4a", 0.1977, 0.288, 0.0357], ["H", "4a", 0.1676, 0.0611, 0.2495], ["H", "4a", 0.1761, 0.7726, 0.179], ["H", "4a", 0.2202, 0.2444, 0.453], ["O", "4a", 0.0807, 0.5248, 0.3333], ["O", "4a", 0.1237, 0.9656, 0.5156], ["N", "4a", 0.0291, 0.4612, 0.1139], ["N", "4a", 0.0736, 0.9095, 0.9302], ["N", "4a", 0.0898, 0.2651, 0.0478], ["N", "4a", 0.2043, 0.2399, 0.7948], ["N", "4a", 0.2217, 0.9089, 0.9198], ["N", "4a", 0.2369, 0.9104, 0.2208]], "relaxed_in": "r²SCAN+rVV10", "starting_structure": "a measured one from the Crystallography Open Database"}, "ground_state": {"method": "r²SCAN+rVV10", "program": "dft", "energy_above_hull_meV_per_atom": 208, "magnetic_order": "none"}, "notes_on_the_results": {"notes": ["Without the coupling, neither edge is a threefold level that lies clear of the other bands, so no split-off energy is given.", "Spins at the valence edge: the band's two branches lie within 1 meV of each other. At the zone-boundary point k = (0.5, 0.5, 0) the level is fourfold, or nearly, so no one linear coefficient describes it.", "Spins at the conduction edge: the band's two branches lie within 1 meV of each other. The edge lies 0.170 Å⁻¹ from Γ, where time reversal makes them meet, and 11 meV lower than the band there. That is more than the splitting, so the edge has been moved by something else, and no linear coefficient describes it."]}, "run_times": {"this_property": ["r²SCAN single point (72 atoms, 16 k-points): 28 s on 4 vCPUs (Intel Xeon).", "r²SCAN single point (72 atoms, 72 k-points): 26 s on 16 vCPUs (AMD EPYC).", "r²SCAN single point with band energies, 2 runs (72 atoms, 16 k-points): 53 s (bands at 88 k-points) and 54 s (bands at 75 k-points) on 16 vCPUs.", "r²SCAN+SOC single point with band energies (72 atoms, 16 k-points, with a search for the band edges over many further k-points): 2.9 min on 16 vCPUs (AMD EPYC).", "Together these used 83 vCPU-minutes."]}}